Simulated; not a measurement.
{"formula": "HfN", "space_group": "Fm-3m", "property": "sound speeds, the Debye temperature, and rough estimates of the thermal conductivity", "method": {"name": "Christoffel's equation for sound, starting from the crystal as relaxed in PBE+D3", "program": "dft", "run_in": "PBE+D3", "by_quantity": ["Debye temperature, longitudinal speed of sound, transverse speed of sound: PBE+D3, from the elastic constants"], "in_general": "The elastic constants, from strained cells in the ground state's own method, give the speeds and the Debye temperature. Cahill's model gives the conductivity of a glass, and Slack's formula a rough one for the crystal, with no scattering calculated and the anharmonicity guessed from Poisson's ratio. In our test on 51 measured crystals, with r²SCAN's elastic constants, Slack's was typically off by a factor of 2.6, either way. The ground state's own program gives the stresses. Our own scripts fit the elastic constants to them, and apply the published formulas."}, "values": {"longitudinal_sound_speed_of_a_polycrystal_in_km/s": 5.96, "shear_sound_speed_of_a_polycrystal_in_km/s": 3.41, "Debye_mean_of_the_sound_speeds_in_km/s": 3.73, "highest_sound_speed_in_any_direction_in_km/s": 6.67, "lowest_sound_speed_in_any_direction_in_km/s": 2.91, "acoustic_impedance_of_a_polycrystal_in_MRayl": 82.7, "Debye_temperature_from_the_elastic_constants_in_K": 492, "least_lattice_thermal_conductivity_at_300_K_by_Cahill's_model_in_W/(m_K)": 1.18, "lattice_thermal_conductivity_at_300_K_by_Slack's_formula_in_W/(m_K)": null}, "structure": {"cell": {"a": 4.517}, "sites": [["Hf", "4a", 0, 0, 0], ["N", "4b", 0.5, 0.5, 0.5]], "relaxed_in": "PBE+D3", "starting_structure": "a measured one from the Crystallography Open Database"}, "notes_on_the_results": {"notes": ["Sound, from the elastic constants by the DFT code's PBE+D3: in a polycrystal 5.96 km/s lengthwise and 3.41 in shear, from a bulk modulus of 278 GPa, a shear modulus of 161 GPa and a density of 13.88 g/cm³. Its acoustic impedance is 82.7 MRayl.", "The three waves' speeds in km/s are 6.67, 2.91 and 2.91 along a. Over all directions they range from 2.91 to 6.67.", "Debye temperature: 492 K, from a mean speed of 3.73 km/s, which is over the single crystal's directions and weights the slowest waves most.", "Cahill's model gives 1.18 W/(m K) at 300 K for the conductivity that its lattice would have as a glass, which is roughly the least that it could have.", "In PBE+D3 it is a metal, whose electrons carry and scatter heat, so Slack's estimate is left out."]}, "run_times": {"this_calculation": ["PBE+D3 relaxation in a fixed cell for the elastic constants, 2 runs (2 atoms, 26×26×26 k-mesh, 1 step): 7 s each on 16 vCPUs (Intel Xeon)."]}}